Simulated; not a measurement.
{"formula": "K4Pu3ZrTe8", "space_group": "R-3m", "property": "magnetic ground state among collinear orders", "method": {"name": "r²SCAN+rVV10", "program": "dft", "known_error": "On compounds of Ce, Yb and the actinides in our tests, it told rightly whether a magnet has a net moment or is an antiferromagnet in 29 of 41, and gave moments to 30 of 43 that have no magnetic order."}, "notes": ["The moments are spins alone, and a site's is that within a sphere whose radius is about 0.4 of its atom's shortest bond.", "A label such as Te1 counts that element's sites, in the structure's order.", "The values with spin–orbit coupling rest on a further run, with no atom moved and the spins started along c. All the others leave it out. A small change in an actinide's spin doesn't show that the coupling matters little.", "The polarisation is averaged over about 0.1 eV.", "A partly filled 5f shell has several states in r²SCAN, and a calculation can end in one that is up to 0.1 eV per atom above the lowest, with another gap and another ranking of the magnetic orders. In our tests, r²SCAN's volumes for metals with moments on plutonium ran from 6% too small to 10% too large.", "The moments on plutonium are the spins alone, without the orbital moment, which opposes the spin and is usually as large or larger. The real moments on plutonium, and their order, may be quite different, and in many such metals they vanish. With five 5f electrons plutonium's real moment is about 1 μB at most, and with six it is zero, so a larger spin here doesn't mean a larger real moment.", "r²SCAN+rVV10 can give a metal moments that are too large, or that the real one lacks, and can choose the wrong order."], "caution": "Some of these results are doubtful; see the notes after them.", "structure": {"cell": {"a": 9.011, "c": 24.192}, "sites": [["K", "3a", 0, 0, 0], ["K", "9e", 0.5, 0, 0], ["Pu", "9d", 0.5, 0, 0.5], ["Zr", "3b", 0, 0, 0.5], ["Te", "6c", 0, 0, 0.2399], ["Te", "18h", 0.1568, 0.8432, 0.5696]], "relaxed_in": "r²SCAN+rVV10", "starting_structure": "a calculated one from the Alexandria database"}, "values": {"magnetic_order": "ferromagnetic", "kind_of_order_is_decided_in_this_method": false, "net_moment_μB_per_formula_unit": 16.0, "magnetisation_T": 0.33, "site_moments_μB": {"Pu": 5.12, "Zr": 0.21, "Te1": -0.08, "Te2": -0.05}, "spin_polarisation_at_fermi_level_percent": 100, "whole_band_gap_of_the_insulating_spin_eV": 1.6, "with_spin_orbit": {"sizes_of_spin_moments_μB": {"Pu": 4.9, "Zr": 0.3}, "net_spin_moment_μB_per_formula_unit": 15.57}, "without_it_on_the_same_k_points": {"sizes_of_spin_moments_μB": {"Pu": 5.12, "Zr": 0.22}, "net_spin_moment_μB_per_formula_unit": 16.0}, "list_of_orders": [{"order": "parallel spins", "energy_meV_per_magnetic_atom": 0}, {"order": "spins opposed in none of the Pu–Pu pairs at 4.51 Å and all at 8.47 Å", "energy_meV_per_magnetic_atom": 0.9}, {"order": "spins opposed in 1/3 of the Pu–Pu pairs at 4.51 Å and 5/6 at 8.47 Å", "energy_meV_per_magnetic_atom": 17.6}, {"order": "spins opposed in 1/3 of the Pu–Pu pairs at 4.51 Å and 2/3 at 8.47 Å", "energy_meV_per_magnetic_atom": 19.9}]}, "ground_state": {"method": "r²SCAN+rVV10", "program": "dft", "energy_above_hull_meV_per_atom": 5}, "notes_on_the_results": {"notes": ["By their coarse meshes of k-points, the list's energies can be several meV off.", "The magnetic order is undecided, since the lowest states are too close to rank with confidence. One of them has opposed spins and no net moment, and the values are for another.", "This is the lowest state found from six collinear starts. The list's distances and energies, per Pu, are from rougher runs with fewer k-points, on the structure relaxed from parallel spins. With the two compared states relaxed and with the full k-points, the best other state lies 1.1 meV per Pu higher. The list leaves out further states, from +23 up.", "The ground state's Fermi level lies about 0.1 eV above a gap of about 0.4 eV, with 1 electron between them for every 16 atoms. It is a half-metal, with its gap in the minority spin. DFT can miss strong correlation in the 5f bands of plutonium, so the real states at the Fermi level may be quite different."]}}